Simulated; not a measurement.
{"formula": "Sc3Ni2IrSn3", "space_group": "P-62m", "property": "Bader charges", "method": {"name": "r²SCAN, with Bader's analysis of the density", "program": "our DFT code", "known_error": "In our tests on over 100 crystals, our DFT code's and VASP's mean charges of an element differed by 0.01 e in the median, and by about 0.3 e at most, in perchlorates, where our DFT code's match a calculation with all the electrons."}, "notes": ["A Bader charge is not an oxidation state: in a salt it's usually smaller, and in an alloy it also counts how the atoms share the space.", "Our own script averages the atoms' charges, and gives any maximum of the density on a bond between two like atoms of a non-metal or metalloid to those atoms.", "Electrons between the atoms, as in an electride, count as an atom's unless the density has a maximum there.", "The values leave out spin–orbit coupling."], "values": {"mean_charges_e": {"Sc": 1.55, "Ni": -1.16, "Ir": -1.61, "Sn": -0.25}, "mean_basin_volumes_Å3": {"Sc": 11.4, "Ni": 20.1, "Ir": 22.8, "Sn": 22.4}}, "structure": {"cell": {"a": 7.267, "c": 3.59}, "sites": [["Sc", "3f", 0.3925, 0, 0], ["Ni", "2d", "1/3", "2/3", 0.5], ["Ir", "1a", 0, 0, 0], ["Sn", "3g", 0.7192, 0, 0.5]], "relaxed_in": "r²SCAN", "starting_structure": "a calculated one from the Open Quantum Materials Database"}, "ground_state": {"method": "r²SCAN", "program": "our DFT code", "energy_above_hull_meV_per_atom": 41, "magnetic_order": "none"}, "run_times": {"this_property": ["Our DFT code, r²SCAN single point with Bader charges (9 atoms, 686 k-points): 29 s on 4 vCPUs (AMD EPYC)."]}}